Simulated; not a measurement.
{"formula": "ZrTi2Pd4Sb4", "space_group": "Pm", "property": "magnetic ground state among collinear orders", "method": {"name": "r²SCAN", "program": "dft", "known_error": "On metals with no moment on V to Ni or in an f shell in our tests, it told rightly whether a magnet has a net moment or is an antiferromagnet in 4 of 7, gave moments to 7 of 18 that have no magnetic order, and made weak magnets' moments several times too large. Its competing phases and elements may have used any of our builds. Put on one zero, their energies agreed within 0.13 meV per atom in nine of ten, but about one magnetic run in fifty ended in another state."}, "notes": ["The moments are spins alone, and a site's is that within a sphere whose radius is about 0.4 of its atom's shortest bond.", "A label such as Ti1 counts that element's sites, in the structure's order.", "The values with spin–orbit coupling rest on a further run, with no atom moved and the spins started along c. All the others leave it out."], "caution": "Some of these results are doubtful; see the notes after them.", "structure": {"cell": {"a": 6.658, "b": 4.165, "c": 7.917, "beta": 90.47}, "sites": [["Zr", "1a", 0, 0, 0], ["Ti", "1b", 0.0835, 0.5, 0.4005], ["Ti", "1b", 0.5642, 0.5, 0.4959], ["Pd", "1a", 0.3869, 0, 0.2691], ["Pd", "1a", 0.9064, 0, 0.6403], ["Pd", "1b", 0.1589, 0.5, 0.7605], ["Pd", "1b", 0.6924, 0.5, 0.1357], ["Sb", "1a", 0.3123, 0, 0.5968], ["Sb", "1a", 0.7959, 0, 0.3256], ["Sb", "1b", 0.2927, 0.5, 0.0819], ["Sb", "1b", 0.745, 0.5, 0.8073]], "relaxed_in": "r²SCAN", "starting_structure": "a calculated one from the Open Quantum Materials Database"}, "values": {"magnetic_order": "antiferromagnetic", "kind_of_order_is_decided_in_this_method": true, "net_moment_μB_per_formula_unit": 0.0, "site_moments_μB": {"Ti1": [0.47, -0.47], "Ti2": [0.37, -0.37]}, "with_spin_orbit": {"sizes_of_spin_moments_μB": {"Ti": {"from": 0.38, "to": 0.49}}}, "without_it_on_the_same_k_points": {"sizes_of_spin_moments_μB": {"Ti": {"from": 0.38, "to": 0.48}}}, "list_of_orders": [{"order": "the ground state's order (spins opposed in none of the Ti1–Ti2 pairs at 3.55 Å, all of the Ti1–Ti1 pairs at 4.14 Å and none of the Ti1–Ti2 pairs at 7.87 Å)", "energy_meV_per_magnetic_atom": -5.4}, {"order": "spins opposed in none of the Ti1–Ti2 pairs at 3.55 Å, all of the Ti1–Ti1 pairs at 4.14 Å and all of the Ti1–Ti2 pairs at 7.87 Å", "energy_meV_per_magnetic_atom": -5.1}, {"order": "no moments", "energy_meV_per_magnetic_atom": 0}]}, "ground_state": {"method": "r²SCAN", "program": "dft", "energy_above_hull_meV_per_atom": 85}, "notes_on_the_results": {"notes": ["By their coarse meshes of k-points, the list's energies can be several meV off.", "Spins are parallel out to 3.54 Å, and opposed in all of the Ti1–Ti1 pairs at 4.17 Å and in all of the Ti2–Ti2 pairs at 4.17 Å. The spins form alternating (010) layers, 4.2 Å apart. Only some starts reach its moments, and DFT often gives such a metal moments that the real one lacks, so this one's may not be real.", "This is the lowest state found from 18 collinear starts. The list's distances and energies, per Ti, are from rougher runs with fewer k-points, on the structure relaxed from parallel spins. With the two compared states relaxed and with the full k-points, this state lies 7.2 meV per Ti below the state without moments."]}}